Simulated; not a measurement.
{"formula": "FrAl5S8", "space_group": "C2/m", "property": "refractive index and optical absorption", "method": {"name": "r²SCAN by independent particles, moved to HSE06's gap, without excitons, local fields, phonons or spin–orbit coupling", "program": "dft", "known_error": "In our tests on 54 crystals with direct gaps over 1.2 eV, it missed the refractive index measured below the gap by 3% on average, while Abbe numbers were about a quarter too high, and absorption near the edge was often only half the measured."}, "notes": ["The onsets share the error of HSE06's gap. In our tests on 150 semiconductors to which it gave 1 to 4 eV, HSE06 missed the measured gap by 0.3 eV on average, and was up to about 1 eV too narrow in ionic ones.", "Coordinates of k are in the reciprocal axes of the conventional cell.", "The remaining notes are on the crystal's structure and ground state.", "Nearly all the compounds of Fr from which the hull is built are copies of like elements' compounds, so a missing competing phase is likelier than usual.", "The gap in r²SCAN is typically 20 to 30% too narrow, by our tests."], "structure": {"cell": {"a": 17.947, "b": 3.57, "c": 8.874, "beta": 104.49}, "sites": [["Fr", "2a", 0, 0, 0], ["Al", "2d", 0, 0.5, 0.5], ["Al", "4i", 0.1557, 0, 0.4654], ["Al", "4i", 0.2061, 0, 0.8439], ["S", "4i", 0.0789, 0, 0.648], ["S", "4i", 0.2601, 0, 0.345], ["S", "4i", 0.3296, 0, 0.0159], ["S", "4i", 0.4143, 0, 0.6672]], "relaxed_in": "r²SCAN", "starting_structure": "a guess, made by putting other elements into another crystal's structure, with its cell estimated from like compounds, by learned potentials and a fit to DFT's volumes"}, "values": {"refractive_index_at_long_wavelengths": 2.39, "electronic_permittivity": 5.72, "refractive_index_at_589_nm": 2.49, "refractive_index_at_589_nm_by_polarisation": {"at 16° from a": 2.46, "along b": 2.5, "at 31° from c": 2.51}, "birefringence_at_long_wavelengths": 0.037, "birefringence_at_589_nm": 0.047, "abbe_number": 19, "onset_of_direct_absorption_at_1_per_μm_eV": 3.57, "onset_above_band_gap_eV": 0.67, "onset_of_direct_absorption_at_10_per_μm_eV": 4.05, "direct_absorption_at_589_nm_per_μm": 0, "efficiency_of_an_ideal_solar_cell_0.5_μm_thick_by_direct_absorption_percent": 1.0}, "ground_state": {"method": "r²SCAN", "program": "dft", "energy_above_hull_meV_per_atom": 49, "magnetic_order": "none"}, "notes_on_the_results": {"notes": ["Every transition is moved up by 0.46 eV, which makes the least direct gap 3.34 eV, as in HSE06. The band gap in HSE06 is 2.89 eV, and without phonons nothing is absorbed between the two.", "The transition across r²SCAN's least direct gap, at a point near k = (1, 0.35, −0.5), is weak: its Kane energy 2|p|²/m is 0.04 eV, as a mean over polarisations. The first transition at that point whose mean Kane energy is 1 eV or more lies 0.78 eV higher.", "Some polarisation reaches 1 per μm at 3.50 eV, and at 3.65 eV all of them do, a spread of 0.14 eV. The first polarisation lies at 28° from c and the last along b, 90° apart.", "Up to 10 eV, the mean ε₂, smoothed by 0.1 eV, has a peak of 13 at 7.4 eV.", "Sunlight (AM1.5G) offers 2.5 mA/cm² above the band gap of 2.89 eV, of which a film 500 nm thick on a mirror, with no reflection at its front, absorbs 0.4 by direct transitions. With only the radiative loss of a perfect absorber with that gap, a film's efficiency would be 1.0%. With so indirect a gap a real film also absorbs with a phonon's help, as silicon does, and could be far more efficient.", "Spin–orbit coupling, which is left out, narrows the band gap by 0.05 eV, but hardly changes the least direct one."]}, "run_times": {"this_property": ["HSE06 single point with band energies (14 atoms, 60 k-points, bands at 6 k-points): 14 s on 16 vCPUs (AMD EPYC).", "r²SCAN single point with independent-particle optics, 2 runs (14 atoms, 80 k-points): 14 s (1 k-point for the optics, 26 empty bands) and 2.7 min (54 empty bands, k·p interpolation between the k-points) on 4 vCPUs (AMD EPYC).", "Together these used 15 vCPU-minutes."]}}